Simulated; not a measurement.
{"formula": "Pt5Cu2Sn", "space_group": "Pbam", "property": "plasma frequency and Fermi velocity", "method": {"name": "r²SCAN", "program": "The DFT code and BoltzTraP2 26.3.1", "known_error": "In our tests on 28 metals, its plasma frequencies missed the measured ones by 13% in the median and were mostly too high, most of all in the magnets Fe and FeSn, at 1.7 and 2.6 times the measured."}, "notes": ["BoltzTraP2 interpolated the bands from 2652 irreducible k-points. The sums over the Fermi surface are at 300 K, without spin–orbit coupling. The plasma frequency is Drude's, unscreened. All electrons are taken to have one mean free path λ, which isn't calculated. Correlations that make electrons heavier are left out."], "structure": {"cell": {"a": 5.52, "b": 10.916, "c": 3.981}, "sites": [["Pt", "2a", 0, 0, 0], ["Pt", "4g", 0.0239, 0.2543, 0], ["Pt", "4h", 0.2374, 0.6195, 0.5], ["Cu", "4h", 0.2206, 0.8653, 0.5], ["Sn", "2c", 0, 0.5, 0]], "relaxed_in": "r²SCAN", "starting_structure": "a calculated one from the Alexandria database"}, "values": {"plasma_frequency_eV": 3.93, "rms_fermi_velocity_1e5_m_per_s": 3.76, "resistivity_times_mean_free_path_1e-16_ohm_m2": 13.6, "lowest_plasma_frequency_eV": 3.52, "highest_plasma_frequency_eV": 4.34, "resistivity_times_mean_free_path_along_best_axis_1e-16_ohm_m2": 12.9, "resistivity_times_mean_free_path_along_worst_axis_1e-16_ohm_m2": 14.3}, "ground_state": {"method": "r²SCAN", "program": "dft", "energy_above_hull_meV_per_atom": 30, "magnetic_order": "none"}, "notes_on_the_results": {"notes": ["The plasma frequency is 4.34 eV along b, 3.89 along a and 3.52 along c, with a root mean square of 3.93. On their own k-mesh, these sums have 0.63 states per eV and atom at the Fermi level.", "The resistivity times λ is 12.9 × 10⁻¹⁶ Ω m² along b, 13.6 along a and 14.3 along c, with a harmonic mean of 13.6."]}, "run_times": {"this_property": ["r²SCAN single point with band energies, 13 runs (16 atoms, 180 k-points): from 16 s (bands at 165 k-points) to 85 s (bands at 663 k-points) on 16 vCPUs, summing to 11 min.", "BoltzTraP2, band interpolation and Boltzmann transport, 5 runs (16 atoms, 9 bands): from 5 s (64 irreducible k-points) to 44 s (2,652 irreducible k-points) on 4 vCPUs (AMD EPYC), summing to 74 s.", "Together these used 3.0 vCPU-hours."]}}